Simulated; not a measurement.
{"formula": "YFeCoGe2", "space_group": "I-4m2", "property": "plasma frequency and Fermi velocity", "method": {"name": "r²SCAN", "program": "The DFT code and BoltzTraP2 26.3.1", "known_error": "In our tests on 28 metals, its plasma frequencies missed the measured ones by 13% in the median and were mostly too high, most of all in the magnets Fe and FeSn, at 1.7 and 2.6 times the measured."}, "notes": ["BoltzTraP2 interpolated the bands from 552 irreducible k-points. The sums over the Fermi surface are at 300 K, without spin–orbit coupling, averaged over magnetic domains. The plasma frequency is Drude's, unscreened. All electrons are taken to have one mean free path λ, which isn't calculated. Correlations that make electrons heavier are left out.", "These are the figures of the magnetic order that is given, and can change much with that order.", "The remaining notes are on the crystal's structure and ground state.", "r²SCAN puts the magnetic metals Cr, Fe and Co too low in energy beside many of their compounds, so one that has been made can seem unstable, most of all where that element is among its competing phases.", "r²SCAN can give a metal moments that are too large, or that the real one lacks, and can choose the wrong order."], "caution": "The crystal's structure or ground state is in some doubt; see the notes after the results.", "values": {"plasma_frequency_eV": 1.51, "rms_fermi_velocity_1e5_m_per_s": 2.31, "resistivity_times_mean_free_path_1e-16_ohm_m2": 55.0, "lowest_plasma_frequency_eV": 1.34, "highest_plasma_frequency_eV": 1.8, "resistivity_times_mean_free_path_along_best_axis_1e-16_ohm_m2": 42.5, "resistivity_times_mean_free_path_along_worst_axis_1e-16_ohm_m2": 64.5}, "structure": {"cell": {"a": 3.98, "c": 10.309}, "sites": [["Y", "2a", 0, 0, 0], ["Fe", "2c", 0, 0.5, 0.25], ["Co", "2d", 0, 0.5, 0.75], ["Ge", "4e", 0, 0, 0.3769]], "relaxed_in": "r²SCAN", "starting_structure": "a calculated one from the Open Quantum Materials Database"}, "ground_state": {"method": "r²SCAN", "program": "dft", "energy_above_hull_meV_per_atom": 43, "magnetic_order": "antiferromagnetic", "kind_of_order_is_decided_in_this_method": null}, "notes_on_the_results": {"notes": ["The plasma frequency is 1.34 eV in the ab plane and 1.80 along c, with a root mean square of 1.51. On their own k-mesh, these sums have 0.27 states per eV and atom at the Fermi level.", "The resistivity times λ is 64.5 × 10⁻¹⁶ Ω m² in the ab plane and 42.5 along c, with a harmonic mean of 55.0.", "The remaining notes are on the crystal's structure and ground state.", "In its magnetic order, a distortion strains the crystal by up to 1.0%, which is averaged out in the structure that is given.", "The search for the ground state also went on from the structure and moments of another calculation of this crystal, which had ended lower than its usual starts, and whose times aren't counted here. That calculation began from its own structure, in space group I-4m2, which may have been a measured one.", "Another kind of magnetic order may lie about as low."]}, "run_times": {"this_property": ["r²SCAN single point with band energies, 5 runs (10 atoms, 560 k-points, spin-polarised): from 1.9 min (bands at 84 k-points) to 10 min (bands at 232 k-points) on 4 vCPUs (Intel Xeon), summing to 30 min.", "BoltzTraP2, band interpolation and Boltzmann transport, 3 runs (10 atoms, 10 bands): from 4 s (84 irreducible k-points) to 7 s (552 irreducible k-points) on 4 vCPUs, summing to 15 s.", "Together these used 2.0 vCPU-hours."]}}